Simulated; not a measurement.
{"formula": "La4NiIn", "space_group": "P2_1/m", "property": "Bader charges", "method": {"name": "r²SCAN, with Bader's analysis of the density", "program": "our DFT code", "known_error": "In our tests on over 100 crystals, our DFT code's and VASP's mean charges of an element differed by 0.01 e in the median, and by about 0.3 e at most, in perchlorates, where our DFT code's match a calculation with all the electrons."}, "notes": ["Sites are numbered by element in the order of the structure's list, and are given only where an element's atoms differ by 0.05 e or more.", "A Bader charge is not an oxidation state: in a salt it's usually smaller, and in an alloy it also counts how the atoms share the space.", "Our own script averages the atoms' charges, and gives any maximum of the density on a bond between two like atoms of a non-metal or metalloid to those atoms.", "Electrons between the atoms, as in an electride, count as an atom's unless the density has a maximum there."], "caution": "The crystal's structure or ground state is in some doubt; see the notes after the results.", "values": {"mean_charges_e": {"La": 0.85, "Ni": -1.68, "In": -1.71}, "charges_of_unlike_sites_e": {"La1": 0.75, "La2": 0.97, "La3": 0.84}, "mean_basin_volumes_Å3": {"La": 28.7, "Ni": 26.0, "In": 42.5}}, "structure": {"cell": {"a": 5.934, "b": 7.209, "c": 8.788, "beta": 102.66}, "sites": [["La", "2e", 0.1049, 0.25, 0.0379], ["La", "2e", 0.7884, 0.25, 0.6107], ["La", "4f", 0.3657, 0.5061, 0.7739], ["Ni", "2e", 0.6444, 0.25, 0.9492], ["In", "2e", 0.2254, 0.25, 0.4196]], "relaxed_in": "r²SCAN", "starting_structure": "a calculated one from the Alexandria database"}, "ground_state": {"method": "r²SCAN", "program": "our DFT code", "energy_above_hull_meV_per_atom": 41, "magnetic_order": "ferromagnetic", "kind_of_order_is_decided_in_this_method": false}, "notes_on_the_results": {"notes": ["The remaining notes are on the crystal's structure and ground state.", "The magnetic order is undecided, since a rougher run with opposed spins, which are slight within the atomic spheres, ended near or below parallel spins and wasn't followed up. DFT often gives a metal weak moments that the real one lacks, so this one's may not be real."]}, "run_times": {"this_property": ["Our DFT code, r²SCAN single point with Bader charges (12 atoms, 270 k-points, spin-polarised): 1.9 min on 16 vCPUs (AMD EPYC)."]}}